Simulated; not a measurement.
{"formula": "AgAuSe4", "space_group": "P2/c", "property": "band gap", "method": {"name": "HSE06, without phonons or spin–orbit coupling, but for the values that name the coupling", "program": "dft", "known_error": "In our tests on 80 compounds of Cu or Ag, HSE06 missed the measured gap by 0.35 eV on average, and was usually too narrow."}, "notes": ["HSE06's band edges were sought on its k-mesh, at points where the ground state's bands lie at or near their edges, and where its own levels pointed to a narrower gap. So a place that symmetry doesn't fix is usually taken from those bands, and is only rough.", "The change that spin–orbit coupling makes to the gap is from HSE06 made self-consistent with it.", "Coordinates of k are in the reciprocal axes of the conventional cell."], "values": {"band_gap_eV": 0.56, "gap_type": "indirect", "valence_top_at": "near k = (0.06, 0.5, 0.41)", "conduction_bottom_at": "zone-boundary point k = (0, 0.5, 0)", "least_direct_gap_eV": 1.34, "least_direct_gap_at": "near k = (0.26, 0.19, −0.44)", "band_gap_with_spin_orbit_eV": 0.59, "least_direct_gap_with_spin_orbit_eV": 1.35}, "structure": {"cell": {"a": 8.391, "b": 4.38, "c": 9.257, "beta": 122.29}, "sites": [["Ag", "2e", 0, 0.0057, 0.25], ["Au", "2b", 0.5, 0.5, 0], ["Se", "4g", 0.2126, 0.4435, 0.2058], ["Se", "4g", 0.3013, 0.1362, 0.0477]], "relaxed_in": "r²SCAN", "starting_structure": "a calculated one from the Open Quantum Materials Database"}, "ground_state": {"method": "r²SCAN", "program": "dft", "energy_above_hull_meV_per_atom": 5, "band_gap_eV": 0.2, "band_gap_with_spin_orbit_eV": 0.23, "magnetic_order": "none"}, "notes_on_the_results": {"notes": ["The remaining notes are on the crystal's structure and ground state.", "The crystal lies 5 meV per atom above another structure of this formula, one built by analogy with a form of CuAuSe₄, in space group P2_1/m."]}, "run_times": {"this_property": ["HSE06 single point with band energies, 2 runs (12 atoms): 23 s (12 k-points, bands at 3 k-points) and 57 s (54 k-points, bands at 8 k-points) on 16 vCPUs (AMD EPYC).", "HSE06 single point (12 atoms, 54 k-points): 3.1 min on 16 vCPUs (AMD EPYC).", "HSE06+SOC single point with band energies (12 atoms, 12 k-points, bands at 3 k-points): 99 s on 32 vCPUs (AMD EPYC).", "Together these used 2.1 vCPU-hours."]}}